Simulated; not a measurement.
{"formula": "Fr3Mn2Cl8", "space_group": "C2/m", "property": "magnetic ground state among collinear orders", "method": {"name": "r²SCAN+U+rVV10 (U = 1.7 eV on Mn)", "program": "dft", "known_error": "On oxides and halides with a U in our tests, it told rightly whether a magnet has a net moment or is an antiferromagnet in 158 of 184, missed measured ordered moments by 0.3 μB on average, and gave an order to 10 of 11 that really have none."}, "notes": ["The moments are spins alone, and a site's is that within a sphere whose radius is about 0.4 of its atom's shortest bond.", "The values with spin–orbit coupling rest on a further run, with no atom moved and the spins started along c. All the others leave it out.", "The polarisation is averaged over about 0.1 eV.", "Nearly all the compounds of Fr from which the hull is built are copies of like elements' compounds, so a missing competing phase is likelier than usual."], "caution": "Some of these results are doubtful; see the notes after them.", "values": {"magnetic_order": "ferromagnetic", "kind_of_order_is_decided_in_this_method": false, "net_moment_μB_per_formula_unit": 9.0, "magnetisation_T": 0.24, "site_moments_μB": {"Mn": 4.04}, "spin_polarisation_at_fermi_level_percent": 100, "whole_band_gap_of_the_insulating_spin_eV": 5.27, "with_spin_orbit": {"sizes_of_spin_moments_μB": {"Mn": 4.04}, "net_spin_moment_μB_per_formula_unit": 9.0}, "without_it_on_the_same_k_points": {"sizes_of_spin_moments_μB": {"Mn": 4.04}, "net_spin_moment_μB_per_formula_unit": 9.0}, "list_of_orders": [{"order": "spins opposed in all of the Mn–Mn pairs at 5.32 Å, all at 5.91 Å and all at 6.11 Å", "energy_meV_per_magnetic_atom": -0.1}, {"order": "parallel spins", "energy_meV_per_magnetic_atom": 0}, {"order": "spins opposed in none of the Mn–Mn pairs at 5.32 Å, all at 5.91 Å and all at 6.11 Å", "energy_meV_per_magnetic_atom": 0.6}, {"order": "spins opposed in all of the Mn–Mn pairs at 5.32 Å, none at 5.91 Å and none at 6.11 Å", "energy_meV_per_magnetic_atom": 0.7}]}, "structure": {"cell": {"a": 12.249, "b": 7.388, "c": 10.65, "beta": 115.9}, "sites": [["Fr", "2a", 0, 0, 0], ["Fr", "4i", 0.2065, 0, 0.6214], ["Mn", "4i", 0.406, 0, 0.2228], ["Cl", "4i", 0.2792, 0, 0.3291], ["Cl", "4i", 0.3319, 0, 0.9842], ["Cl", "8j", 0.0163, 0.2374, 0.3005]], "relaxed_in": "r²SCAN+U+rVV10 (U = 1.7 eV on Mn)", "starting_structure": "a guess, made by putting other elements into another crystal's structure, with its cell estimated from like compounds, by learned potentials and a fit to DFT's volumes"}, "ground_state": {"method": "r²SCAN+U+rVV10", "program": "dft", "energy_above_hull_meV_per_atom": 82}, "notes_on_the_results": {"notes": ["By their coarse meshes of k-points, the list's energies can be several meV off.", "The crystal's relaxation began in space group R-3m with 13 atoms in the primitive cell, and didn't keep that symmetry.", "The magnetic order is undecided, since the lowest states are too close to rank with confidence. One of them has opposed spins and no net moment, and the values are for another.", "This is the lowest state found from 13 collinear starts. The list's distances and energies, per Mn, are from rougher runs with fewer k-points, on the structure relaxed from parallel spins. With the full k-points, and relaxed only where that promised a gain, the best other state lies within 0.1 meV per Mn of it. The list leaves out further states, from +13.5 up.", "The electrons with a U may settle in several states, and this is the lowest that a search found in this cell.", "It is a half-metal, with its gap in the minority spin.", "The crystal comes out as a metal with its U, which suits insulators: a U favours moments, and an order of charges or orbitals that would open a gap can be missed."]}}